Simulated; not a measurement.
{"step": "Ir(EtCp)(cod)* → Ir(cyclo[C(CHCH3)CHCHCHCH])(cod)* + H*", "covered_by": "O*, 8 in the cell, or 5.0 a nm²", "abbreviations": {"EtCp": "ethylcyclopentadienyl, C7H9", "cod": "1,5-cyclooctadiene, C8H12"}, "face": "Ir(111)", "about": "Part of a network of reactions for the thermal atomic layer deposition of Ir on itself. The slab was cut from the crystal at rev-vdW-DF2's lattice (a = 3.859 Å), and is 11.1 Å thick, with its lowest 67% of atoms held. In rev-vdW-DF2's tests of this slab with Cl, CO and an adatom, a finer k-mesh than the energies' moved an energy of adsorption by up to 0.02 eV (1.0%), a wider cell (where the site was the same) by 0.05 eV (2.3%), and more held layers by 0.06 eV (2.9%), where the percentages are of those energies' mean size.", "method": "Plane-wave PAW DFT in our DFT code. rev-vdW-DF2 made the structures and vibrations, from starts that learned potentials proposed, and r²SCAN+rVV10, optB88-vdW and RPBE are single points on those structures. optB88-vdW is close kin to rev-vdW-DF2, so their agreement shows little. RPBE has no dispersion, so it binds large fragments too weakly, to the slab and to each other. A star marks what is adsorbed. Energies are electronic, with no zero-point energy unless they say so. PET-MAD ran with D3 dispersion. The slab is Ir150, with its lowest 100 atoms held, in a cell of 1.61 nm² by 32.5 Å, with a dipole correction. Its k-mesh is 2×2 shifted for structures and 3×3 shifted for energies, which are extrapolated from a Gaussian smearing of 0.2 eV. Each energy had a search for lower electronic states. rev-vdW-DF2's also tested for a magnet, and the other methods have spin only where it found one. In a bond or a structure the slab's atoms are marked (s) and the layer's (l), and z is from the slab's highest atom under the layer alone. Atoms count as bonded within 1.22 times the sum of their covalent radii plus 0.1 Å, and hollows of different stacking aren't told apart. Wavenumbers are with the slab held still, so by the reduced mass the stretch of a bond to one of its atoms is too low, by up to about half where that atom is much the lighter. The layer is held still too, so the stretch of a heavy atom's bond to one of its light atoms can be several times too low. The layer's copies are spectators, and whatever the equation names is added to them. Every structure has that same count, which stay whole on the slab but are arranged anew, and its energy is taken against the layer alone, as its own search arranged it, which needn't be the lowest way. What is added can squeeze the spectators into the rest of a small cell, which can cost more than on a wide face at this coverage. Only a metal atom that is added, bare or in a complex, may bond to spectators, and not if one of its ligands is their like. Any other bond to one counts as another species, and so as another step. Whether such a layer would form, or last at a process's temperature, isn't tested here. Each reactant and product is at its lowest found, in a cell of its own with the whole layer. But Ir(EtCp)(cod)* was sought by landing the free molecule, so a lower form may lie behind a barrier. A path may pass through such a form, and the values still count from the given one.", "the_layer_alone_in_rev-vdW-DF2": {"copies_by_their_bonds": {"O to 3 Ir": 8}}, "search": "The learned potential PET-MAD began 18 scans and 40 guesses with the bonds half made, tried tops in 112 further arrangements of the spectators, and refined the lowest. DFT tried 3 of its lowest paths, and a lower one may exist. Moves between sites, of the spectators too, are taken to be faster than the step.", "known_errors": ["Against 15 barriers of small molecules on Ru, Rh, Ir and NiAl, derived from measurements (three are those of functionals that match molecular beams, one of them RPBE), the mean absolute error was 0.41 eV (46% of the mean size) in rev-vdW-DF2, 0.50 (55%) in r²SCAN+rVV10, 0.35 (39%) in optB88-vdW and 0.16 (18%) in RPBE. On average rev-vdW-DF2 put the 7 from the gas 0.56 eV (77%) too low, the 5 splittings on the surface 0.29 eV (31%) too low and the 3 recombinations 0.28 eV (22%) too high. In rev-vdW-DF2, 29 differences between them of over 0.2 eV (0.87 on average) were 58% off, and 86% had the right sign. So rev-vdW-DF2 missed our pass mark (0.2 eV and 25%, with differences under 50% off and 85% right in sign). RPBE met it. Trends between faces are barely tested. No measured case had a halogen, a precursor or a large ligand, or was on Mo or a silicide.", "In all 26 whole reactions that were checked against tabulated enthalpies (of metal halides, carbonyls and RuO₄), all four methods put the way from the gaseous precursor to the film too far uphill, by a mean 1.6 to 1.9 eV a molecule (47% to 57% of the mean size). Their spread doesn't show this error, and how it's shared among the steps is unknown.", "That check is of clean faces. Among spectators only two values were checked, water's binding among O on Ru and CO's barrier to burning among O on Rh (with 0.44 of a layer, against the measured 0.5), and the mean absolute error was 0.18 eV (20% of the mean size) in rev-vdW-DF2, 0.33 (37%) in r²SCAN+rVV10, 0.18 (21%) in optB88-vdW and 0.27 (30%) in RPBE. These are too few for a pass.", "A lower arrangement may exist. A fragment that is no step's reactant has seldom had such a start.", "Of 161 random states and tops on covered faces, a search twice as long from another seed found one lower by over 0.1 eV for 29 (18%), by 1.12 eV at most, and only a higher one for 25. It found one for 1 of the 2 that had none.", "In 14 random cases with no spin in the narrower cells, VASP's r²SCAN+rVV10 gave the saddles' heights over their two ends within 0.008 eV of this program's on average (1.0% of their mean size), and 0.04 eV at worst."], "outcome": "The top is a saddle that was converged on DFT's forces, with a negative curvature along its mode. DFT relaxations from its two sides gave the structures before and after it. Those could stop at 0.05 eV/Å, so either may be a shelf and no true minimum.", "top_above_the_reactants_eV": {"covered": {"rev-vdW-DF2": 0.95, "r²SCAN+rVV10": 0.84, "optB88-vdW": 1.03, "RPBE": 1.44, "range": "0.60 eV, 56% of their mean size (0.19 eV without RPBE)"}, "clean": {"rev-vdW-DF2": 0.54, "r²SCAN+rVV10": 0.43, "optB88-vdW": 0.67, "RPBE": 1.11}}, "top_above_the_free_molecule_eV": {"covered": {"rev-vdW-DF2": -0.57, "r²SCAN+rVV10": -1.01, "optB88-vdW": -0.64, "RPBE": 1.52, "range": "2.53 eV, 271% of their mean size (0.44 eV without RPBE)", "signs": "differ, but only by RPBE's"}, "clean": {"rev-vdW-DF2": -0.8, "r²SCAN+rVV10": -1.22, "optB88-vdW": -0.79, "RPBE": 1.36}}, "rise_of_the_top_from_the_clean_face_eV": {"rev-vdW-DF2": 0.23, "r²SCAN+rVV10": 0.21, "optB88-vdW": 0.14, "RPBE": 0.16, "range": "0.09 eV, 49% of their mean size (0.09 eV without RPBE)", "signs": "agree"}, "rates": {"about": "By transition-state theory, at kT/h over the highest in free energy of the top and the two sides, with no tunnelling, diffusion or count of equivalent paths. Where two fragments meet, a constant is per site, and is to be multiplied by both coverages. The adsorbate's atoms vibrate harmonically on a rigid slab, with imaginary modes and those under 50 cm⁻¹ raised to that, which understates the entropy of what is loosely bound. They leave out the layer's own vibrations and the entropy of its arrangements. The products apart have no energy here, so no rise to them is counted.", "°C": [200, 300, 400], "forward": {"rev-vdW-DF2_zero_point_change_to_the_top_eV": -0.2, "rev-vdW-DF2_prefactor_over_the_top_at_300_°C_per_s": "3.3e+12", "log10_rate_constant_per_s": {"rev-vdW-DF2": [4.5, 5.9, 7.0], "r²SCAN+rVV10": [5.6, 6.9, 7.8], "optB88-vdW": [3.5, 5.2, 6.3], "RPBE": [-0.8, 1.6, 3.3], "range": [6.4, 5.3, 4.5], "range_without_RPBE": [2.1, 1.7, 1.5]}}, "from_the_gas": {"about": "Of an ideal gas that is trapped at every collision, and then either leaves or takes this step, on 15 sites a nm². It assumes a free way to where the path begins, which may be a ready hole in the layer, so the real chance may be orders of magnitude lower.", "collisions_per_site_and_s_at_10_Pa": [4100.0, 3700.0, 3400.0], "log10_chance_per_collision_if_the_way_in_is_free": {"rev-vdW-DF2": [0.0, -0.1, -0.4], "r²SCAN+rVV10": [0.0, 0.0, 0.0], "optB88-vdW": [0.0, 0.0, -0.2], "RPBE": [-20.6, -17.9, -15.9], "range": [20.6, 17.9, 15.9], "range_without_RPBE": [0.0, 0.1, 0.4]}}}, "in_rev-vdW-DF2": {"apart": {"Ir(EtCp)(cod)*": "C to 1 Ir", "H*": "H to 1 Ir"}, "along_the_path": {"before": {"eV_against_the_top_on_the_structures_mesh": -0.81, "parting_C6–H7_Å": 1.11, "bonded": "C to 1 Ir"}, "top": {"eV_against_the_top_on_the_structures_mesh": 0.0, "parting_C6–H7_Å": 1.82, "bonded": "H to 1 Ir; C to 1 Ir (×2)"}, "after": {"eV_against_the_top_on_the_structures_mesh": -0.58, "parting_C6–H7_Å": 2.68, "bonded": "H to 1 Ir; C to 1 Ir (×2)"}}, "at_the_top": {"bonds_to_the_slab_Å": {"H7–Ir(s)": [1.65], "C10–Ir(s)": [2.29], "C12–Ir(s)": [2.24]}, "own_bonds_Å": {"C2–C6": 1.49, "Ir1–C9": 2.27, "C6–C9": 1.39, "C9–C10": 1.49, "Ir1–C12": 2.48, "C10–C12": 1.51, "Ir1–C14": 2.24, "C12–C14": 1.46, "Ir1–C16": 2.2, "C9–C16": 1.47, "C14–C16": 1.42, "Ir1–C18": 2.13, "Ir1–C20": 2.15, "C18–C20": 1.43, "C20–C22": 1.52, "C22–C25": 1.54, "Ir1–C28": 2.09, "C25–C28": 1.51, "Ir1–C30": 2.1, "C28–C30": 1.45, "C30–C32": 1.53, "C18–C35": 1.51, "C32–C35": 1.54}, "bader_charge_e": 0.42, "bader_charges_e": {"Ir1": 0.54, "C2": 0.03, "C6": -0.01, "C9": -0.06, "C10": -0.15, "C12": -0.15, "C14": -0.09, "C16": -0.13, "C18": -0.08, "C20": -0.11, "C22": 0.06, "C25": 0.06, "C28": -0.07, "C30": -0.07, "C32": 0.05, "C35": 0.06}, "work_function_eV": {"the_layer_alone": 6.11, "with_it": 4.15}, "wavenumbers_cm-1": "259i 22 29 39 52 63 73 82 118 148 161 166 170 174 221 244 252 284 311 318 376 398 405 458 478 486 509 514 518 565 585 606 655 676 683 755 771 773 793 797 818 823 844 849 861 883 888 900 905 924 949 959 967 988 990 991 996 1009 1047 1058 1071 1073 1143 1154 1165 1170 1193 1194 1214 1222 1249 1280 1285 1290 1312 1316 1330 1344 1348 1350 1365 1397 1408 1415 1418 1428 1435 1442 1467 1490 1692 2902 2908 2921 2951 2958 2962 2968 2974 2988 2994 3000 3001 3014 3019 3021 3022 3027 3047 3110 3128", "to_the_nearest_spectators_Å": ["H15–O(l) 2.31", "H13–O(l) 2.32", "H3–O(l) 2.63"], "structure_Å": "Ir1 0.00 0.00 4.46; C2 -1.43 -3.50 3.38; H3 -2.22 -2.95 2.85; H4 -1.69 -3.54 4.45; H5 -1.43 -4.53 3.01; C6 -0.09 -2.86 3.22; H7 0.26 -3.49 1.55; H8 0.77 -3.38 3.67; C9 0.13 -1.55 2.81; C10 -0.83 -0.63 2.15; H11 -1.88 -0.66 2.44; C12 -0.14 0.72 2.09; H13 -0.70 1.64 2.30; C14 1.20 0.54 2.65; H15 1.96 1.32 2.70; C16 1.40 -0.83 2.99; H17 2.34 -1.29 3.28; C18 -1.16 1.57 5.33; H19 -1.73 2.06 4.53; C20 -1.66 0.32 5.80; H21 -2.58 -0.05 5.32; C22 -1.40 -0.20 7.21; H23 -1.29 0.65 7.90; H24 -2.28 -0.76 7.55; C25 -0.16 -1.11 7.27; H26 0.30 -1.10 8.27; H27 -0.47 -2.15 7.08; C28 0.87 -0.75 6.22; H29 1.57 -1.56 5.98; C30 1.34 0.60 5.97; H31 2.35 0.68 5.55; C32 0.89 1.80 6.80; H33 0.64 1.47 7.82; H34 1.74 2.50 6.90; C35 -0.30 2.52 6.14; H36 0.08 3.29 5.45; H37 -0.91 3.05 6.89; Ir(s) 0.31 -3.51 -0.10; Ir(s) -1.08 -1.16 -0.06; Ir(s) 0.29 1.15 -0.06; O(l) 3.03 2.76 1.24; O(l) -2.46 2.71 1.24; O(l) -3.75 -4.36 1.24"}}, "doubts": ["The barrier to getting through the layer from the gas has no estimate here, and may be what limits this step."], "run_times": ["a search for a fragment's layers with the learned potential PET-MAD (179 atoms): 2,130 s on 16 vCPUs (AMD EPYC).", "anneals by molecular dynamics, and relaxations with a learned potential, and not DFT (158 atoms): 141 s on one shared H100.", "relaxations with a learned potential, and not DFT (158 atoms): 1 s on one shared H100.", "rev-vdW-DF2 relaxation of a slab in our DFT code, 4 runs (158 atoms): 162 to 243 s each on 16 vCPUs (AMD EPYC).", "a run of our DFT code that needed more memory, 3 runs (158 to 195 atoms): 204 to 338 s each on 16 vCPUs (AMD EPYC).", "rev-vdW-DF2 single point on a slab in our DFT code, with a search for lower electronic states, 2 runs (158 atoms): 683 to 793 s each on 32 vCPUs (AMD EPYC).", "a search for a fragment's poses with the learned potential PET-MAD (187 atoms): 888 s on 16 vCPUs (AMD EPYC).", "a search for a step's saddles with the learned potential PET-MAD, 2 runs (187 to 195 atoms): 1,340 to 4,035 s each on 16 vCPUs (AMD EPYC, Intel Xeon).", "a search for a fragment's poses among spectators with the learned potential PET-MAD (195 atoms): 844 s on 16 vCPUs (AMD EPYC).", "rev-vdW-DF2 search for a saddle and its ends in our DFT code, with the learned potential PET-MAD choosing the steps (195 atoms): 11,722 s on 16 vCPUs (Intel Xeon).", "r²SCAN+rVV10 single point on a slab in our DFT code, with a search for lower electronic states, 2 runs (158 to 195 atoms): 733 to 1,021 s each on 16 vCPUs (AMD EPYC).", "optB88-vdW single point on a slab in our DFT code, with a search for lower electronic states, 2 runs (158 to 195 atoms): 217 to 335 s each on 16 vCPUs (AMD EPYC).", "RPBE single point on a slab in our DFT code, with a search for lower electronic states, 2 runs (158 to 195 atoms): 166 to 767 s each on 16 vCPUs (AMD EPYC, Intel Xeon).", "rev-vdW-DF2 single point on a slab in our DFT code, with a search for lower electronic states (158 atoms): 92 s on 16 vCPUs (AMD EPYC).", "a run of our DFT code that needed more memory (195 atoms): 991 s on 32 vCPUs (Intel Xeon).", "rev-vdW-DF2 single point on a slab in our DFT code, with a search for lower electronic states (195 atoms): 972 s on 60 vCPUs (AMD EPYC).", "rev-vdW-DF2 force constants of an adsorbate by finite differences in our DFT code, 7 runs (195 atoms): 1,979 to 6,000 s each on 16 vCPUs (AMD EPYC, Intel Xeon)."]}